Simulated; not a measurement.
{"step": "Ti(N(CH3)2)2(HCl)(NH)* → Ti(N(CH3)2)2(NH)* + HCl*", "face": "TiN(100)", "about": "Part of a network of reactions for the thermal atomic layer deposition of TiN on itself. The slab was cut from the crystal at rev-vdW-DF2's lattice (a = 4.230 Å), and is 6.4 Å thick, with its lowest 50% of atoms held and N and Ti outermost. In rev-vdW-DF2 it had the lowest surface energy of 6 endings with the film's own formula, of 6 low-index faces that aren't polar, each in its smallest cell. In rev-vdW-DF2's tests of this slab with Cl, CO and an adatom, a finer k-mesh than the energies' moved an energy of adsorption by up to 0.03 eV (1.4%), a wider cell (where the site was the same) by 0.010 eV (0.5%), and more held layers by 0.12 eV (6.2%), where the percentages are of those energies' mean size. Its low work function can bring the program's warning of density in the vacuum, but 7.5 Å more vacuum moved the energies of NH₃, NH₂ and Br by under 0.001 eV (0.1% of their binding). Vibrations are taken on a rigid slab, so by the reduced mass the stretch of a bond to one of its N, other than H's, can be a quarter or more too low.", "method": "Plane-wave PAW DFT in our DFT code. rev-vdW-DF2 made the structures and vibrations, from starts that learned potentials proposed, and r²SCAN+rVV10, optB88-vdW and RPBE are single points on those structures. optB88-vdW is close kin to rev-vdW-DF2, so their agreement shows little, and RPBE has no dispersion, so it binds large fragments too weakly. A star marks what is adsorbed. Each fragment is alone in its cell on a clean face, where a film that grows is crowded and rough. Energies are electronic, with no zero-point energy unless they say so. The slab is Ti48N48, with its lowest 48 atoms held, in a cell of 1.07 nm² by 25 Å, with a dipole correction. Its k-mesh is 2×2 shifted for structures and 3×3 for energies, which are extrapolated from a Gaussian smearing of 0.2 eV. Each energy had a search for lower electronic states. rev-vdW-DF2's also tested for a magnet, and the other methods have spin only where it found one. Wavenumbers are with the slab held still, so by the reduced mass the stretch of a bond to one of its atoms is too low, by up to about half where that atom is much the lighter. Reactants and products are each at their lowest found, and apart, from runs that aren't among those timed here. Atoms count as bonded within 1.22 times the sum of their covalent radii plus 0.1 Å, and hollows of different stacking aren't told apart.", "search": "The learned potential PET-MAD began 36 scans and 80 guesses with the bonds half made, and refined the lowest, which it also tried at 24 other places. Another learned potential climbed from 32 copies of the lowest tops. DFT tried 1 of the lowest paths, and a lower one may exist. Moves between sites and conformers are taken to be faster than the step. One calculator jumped between all these structures, which is the likely cause of any warning on its trajectory's energy.", "known_errors": ["Against 15 barriers of small molecules on Ru, Rh, Ir and NiAl, derived from measurements (three are those of functionals that match molecular beams, one of them RPBE), the mean absolute error was 0.41 eV (46% of the mean size) in rev-vdW-DF2, 0.50 (55%) in r²SCAN+rVV10, 0.35 (39%) in optB88-vdW and 0.16 (18%) in RPBE. On average rev-vdW-DF2 put the 7 from the gas 0.56 eV (77%) too low, the 5 splittings on the surface 0.29 eV (31%) too low and the 3 recombinations 0.28 eV (22%) too high. In rev-vdW-DF2, 29 differences between them of over 0.2 eV (0.87 on average) were 58% off, and 86% had the right sign. So rev-vdW-DF2 missed our pass mark (0.2 eV and 25%, with differences under 50% off and 85% right in sign). RPBE met it. Trends between faces are barely tested. No measured case had a halogen, a precursor or a large ligand, or was on Mo or a silicide.", "In all 26 whole reactions that were checked against tabulated enthalpies (of metal halides, carbonyls and RuO₄), all four methods put the way from the gaseous precursor to the film too far uphill, by a mean 1.6 to 1.9 eV a molecule (47% to 57% of the mean size). Their spread doesn't show this error, and how it's shared among the steps is unknown.", "A random 162 steps were searched again on PET-MAD alone, about three times as hard and from another seed. In rev-vdW-DF2 its top was over 0.1 eV lower (about 14% of a typical barrier) in 24, and that much higher in 11. Only 10 of the lower ones were converged saddles that lead to the products, and those were at most 0.5 eV lower.", "As a test of the program alone, VASP made r²SCAN+rVV10 single points on the same structures for 1099 steps of smaller fragments without spin. Its barriers differed from our DFT code's by a mean 0.004 eV (0.6% of their mean size), and by at most 0.03."], "outcome": "On the lowest proposed path DFT couldn't converge this step's saddle, so the barrier is only an estimate, which may be too high or too low. The top is no stationary point: DFT relaxed it with its reacting coordinates held where PET-MAD's path was highest, and with springs on any other bond within the adsorbate that was about to part. ", "in_rev-vdW-DF2": {"apart": {"Ti(N(CH3)2)2(HCl)(NH)*": "Ti to 1 N and 4 Ti; N to 1 Ti (×3)", "Ti(N(CH3)2)2(NH)*": "Ti to 1 N and 4 Ti; N to 1 Ti (×3)"}, "at_the_top": {"bonds_to_the_slab_Å": {"Ti1–N(s)": [1.97], "Ti1–Ti(s)": [2.75, 2.99, 3.0, 3.35], "N6–Ti(s)": [2.36], "N15–Ti(s)": [2.35], "N22–Ti(s)": [2.11]}, "own_bonds_Å": {"Ti1–N6": 2.06, "C2–N6": 1.46, "N6–C7": 1.47, "Ti1–N15": 2.07, "C11–N15": 1.47, "N15–C16": 1.46, "Cl20–H21": 1.29, "Ti1–N22": 1.78}, "bader_charge_e": -0.37, "bader_charges_e": {"Ti1": 1.8, "C2": 0.32, "N6": -1.17, "C7": 0.32, "C11": 0.32, "N15": -1.17, "C16": 0.32, "Cl20": -0.28, "N22": -1.28}, "work_function_eV": {"clean": 3.17, "with_it": 2.65}, "d_band_centre_of_the_bonded_atoms_when_clean_eV": 0.79, "largest_move_of_a_slab_atom_Å": 0.17, "wavenumbers_cm-1": "13i 26 39 62 74 101 110 114 120 139 151 169 177 199 217 220 242 251 265 272 283 294 309 347 362 377 386 477 493 514 789 907 915 1027 1027 1064 1065 1109 1113 1115 1116 1201 1202 1376 1378 1396 1400 1401 1403 1432 1433 1435 1435 1446 1448 2820 2821 2835 2850 2855 2872 2874 2885 2894 2923 2946 3006 3009 3445"}}, "notes": ["HCl* has no energy, as it relaxed to Cl* + H*.", "Past the top further bonds part, to give Ti(N(CH3)2)2(NH)* + Cl* + H*, so the path doesn't end at the equation's products, and any backward rate follows only from detailed balance.", "In RPBE the top lies below the reactants or the products, so the barrier is only the rise to the higher of those."], "run_times": ["a search for a fragment's poses with the learned potential PET-MAD (119 atoms): 736 s on 16 vCPUs (AMD EPYC).", "a search for a step's saddles with the learned potential PET-MAD (119 atoms): 6,227 s on 16 vCPUs (Intel Xeon).", "rev-vdW-DF2 search for a saddle and its ends in our DFT code, with the learned potential PET-MAD choosing the steps (119 atoms): 2,698 s on 16 vCPUs (AMD EPYC).", "rev-vdW-DF2 relaxation of a slab in our DFT code (96 atoms): 72 s on 16 vCPUs (Intel Xeon).", "rev-vdW-DF2 single point on a slab in our DFT code, with a search for lower electronic states, 3 runs (96 to 119 atoms): 53 to 537 s each on 16 vCPUs (AMD EPYC, Intel Xeon).", "r²SCAN+rVV10 single point on a slab in our DFT code, with a search for lower electronic states, 2 runs (96 to 119 atoms): 141 to 426 s each on 16 vCPUs (AMD EPYC, Intel Xeon).", "optB88-vdW single point on a slab in our DFT code, with a search for lower electronic states, 2 runs (96 to 119 atoms): 53 to 124 s each on 16 vCPUs (AMD EPYC, Intel Xeon).", "RPBE single point on a slab in our DFT code, with a search for lower electronic states, 2 runs (96 to 119 atoms): 57 to 125 s each on 16 vCPUs (Intel Xeon).", "searches for saddles and their ends with a learned potential, and not DFT (119 atoms): 40 s on one shared H100.", "rev-vdW-DF2 force constants of an adsorbate by finite differences in our DFT code, 4 runs (119 atoms): 673 to 1,096 s each on 16 vCPUs (AMD EPYC, Intel Xeon)."]}